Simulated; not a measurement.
{"formula": "TlTiF4", "space_group": "C2/c", "property": "altermagnetism and spin splitting", "method": {"name": "r²SCAN+U (U = 1.4 eV on Ti)", "program": "dft", "known_error": "Its classing of a given order agreed with a second analysis for all 137 antiferromagnets in our tests, and r²SCAN overstated the largest splitting by 40% in the one metal that we set against photoemission (Yang et al., arXiv:2405.12575)."}, "notes": ["These values belong to the calculated collinear order, which may well not be the real one, and another order would have others.", "In the calculated order, spins are opposed in all of the Ti–Ti pairs at 3.84 Å and in none at 5.30 Å. The real crystal's pattern can be another.", "The remaining notes are on the crystal's structure and ground state.", "In our tests on five chlorides and bromides, the gap in r²SCAN with a U was up to 1.5 eV too narrow. We have tested no fluoride, whose gap may be several eV too narrow.", "With spin–orbit coupling a gap in r²SCAN+U is usually too narrow, so it needn't be nearer the real one than the gap without.", "r²SCAN+U can choose the wrong magnetic order, or give one to a crystal that really has none.", "A U can give moments to a compound with one d electron that really has none, as it does the metal SrVO₃, and VO₂, whose ions really pair."], "caution": "Some of these results are doubtful; see the notes after them.", "structure": {"cell": {"a": 13.408, "b": 5.304, "c": 5.552, "beta": 109.39}, "sites": [["Tl", "4e", 0, 0.2226, 0.25], ["Ti", "4c", 0.25, 0.25, 0], ["F", "8f", 0.1086, 0.367, 0.9207], ["F", "8f", 0.2082, 0.0545, 0.6669]], "relaxed_in": "r²SCAN+U (U = 1.4 eV on Ti)", "starting_structure": "a calculated one, made by putting other elements into a structure from the Materials Project or the Crystallography Open Database and relaxing it with the learned potential PET-OMat"}, "values": {"is_altermagnet": true, "largest_spin_moment_within_a_sphere_μB": 0.7, "wave_type": "d", "mean_splitting_in_the_top_1_eV_of_filled_states_eV": 0.005, "mean_splitting_in_the_bottom_1_eV_of_empty_states_eV": 0.028, "largest_splitting_in_those_filled_states_eV": 0.017, "is_clearly_below_other_sorts_of_order": false, "best_other_order_less_best_altermagnet_meV_per_magnetic_atom": 0.0}, "ground_state": {"method": "r²SCAN+U", "program": "dft", "energy_above_hull_meV_per_atom": 0, "magnetic_order": "antiferromagnetic"}, "notes_on_the_results": {"notes": ["It is an altermagnet, of d-wave type. No translation or inversion takes one spin's atoms to the other's, but a twofold rotation does. So the two spins' bands are split, with a sign that changes across two surfaces through Γ. Of the orders that were searched, the best that isn't an altermagnet lies within 0.5 meV per Ti of it, which is too close to rank. That compares the best order of each sort on the structure and k-points of the search's rougher runs, and so leaves out what each gains by relaxing. The two oppose about the same shares of the near pairs of spins, so a list of orders by those shares may show them as one. An order that alternates from cell to cell is no altermagnet. For each of the 5 distinct ways to double the cell, the one that is most like this order was also run, with no atom moved from this order's own relaxed structure. The lowest of those, which alternates across the (100) planes, lies within 0.5 meV per Ti of it, which is too close to rank. The energy that is given for the best other order counts the lowest of the doubled cells too.", "The splittings leave out spin–orbit coupling, and are between each band and the same band of the other spin at its k-point. A mean splitting is over a mesh of 1,009 k-points that is skewed to keep off the planes where symmetry allows no splitting. The largest splitting found in the top 1 eV of the filled states is 0.017 eV, between −0.06 and −0.04 eV from the valence top, at a point near k = (1.01, 0.34, −0.25). Bands are paired in order of energy, which understates a splitting where they cross. Here k is in the reciprocal axes of the conventional cell."]}, "run_times": {"this_property": ["r²SCAN+U single point with band energies (12 atoms, 200 k-points, bands at 504 k-points, spin-polarised): 42 s on 16 vCPUs (Intel Xeon).", "r²SCAN+U single point, 6 runs (spin-polarised): from 7 s (12 atoms, 120 k-points) to 45 s (24 atoms, 60 k-points) on 16 vCPUs, summing to 2.1 min.", "Together these used 45 vCPU-minutes."]}}